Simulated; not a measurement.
{"formula": "MgZnSe2", "space_group": "R3m", "property": "a calculation that gave no result", "of": {"calculation": "a switching path"}, "method": {"name": "a switching path, for the crystal as relaxed in r²SCAN+rVV10", "program": "The DFT code for the ground state"}, "notes": ["The remaining notes are on the crystal's structure and ground state.", "The gap in r²SCAN+rVV10 is typically 20 to 30% too narrow, by our tests."], "caution": "The crystal's structure or ground state is in some doubt; see the notes after the results.", "structure": {"cell": {"a": 4.084, "c": 20.106}, "sites": [["Mg", "3a", 0, 0, 0], ["Zn", "3a", 0, 0, 0.5001], ["Se", "3a", 0, 0, 0.1279], ["Se", "3a", 0, 0, 0.6216]], "relaxed_in": "r²SCAN+rVV10", "starting_structure": "a calculated one from the Alexandria database"}, "ground_state": {"method": "r²SCAN+rVV10", "program": "dft", "energy_above_hull_meV_per_atom": 32, "magnetic_order": "none"}, "notes_on_the_results": {"notes": ["The polarisation would be the change from a reference, a non-polar structure halfway to the reversed crystal, and each one that DFT was given couldn't be relaxed, or changed too far as it relaxed. The search found only far references, which take a large shear, or a shift of over 1.2 Å for some atom or 0.56 Å as a root mean square. A real crystal may well not switch by so long a route.", "The remaining notes are on the crystal's structure and ground state.", "Another structure of this formula, one from Alexandria in space group Pna2_1, lies 8 meV per atom below the crystal."]}, "run_times": {"this_calculation": ["The learned potential PET-OMat, screening of polarisation-switching paths (4 atoms, 2 paths): 13 s on 4 vCPUs (AMD EPYC).", "r²SCAN+rVV10 relaxation, 4 runs (4 atoms): from 11 s (108 k-points, 7 steps) to 22 s (98 k-points, 12 steps) on 4 vCPUs (AMD EPYC), summing to 66 s.", "r²SCAN+rVV10 relaxation, 3 runs (4 atoms): from 9 s (500 k-points, 3 steps) to 9 s (2,704 k-points, 4 steps) on 16 vCPUs (AMD EPYC), summing to 27 s.", "Together these used 12 vCPU-minutes."]}}